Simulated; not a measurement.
{"formula": "Y5Si3", "space_group": "P6_3/mcm", "property": "relaxed structure and ground state", "method": {"name": "revPBE", "program": "dft", "in_general": "The crystal is relaxed with density functional theory in a plane-wave PAW code, using revPBE, a GGA functional, with spin. DFT starts from a learned potential's guess (PET-MAD or PET-OMat) where that lies near the starting structure, and from the starting structure too where the guess goes far. A few collinear magnetic orders are tried wherever a moment survives, and the relaxation keeps the starting symmetry unless such an order lowers it. All this is at 0 K, for perfectly ordered crystals, without zero-point energy, spin–orbit coupling, a Hubbard U or long-range dispersion forces."}, "values": {"volume_Å3_per_atom": 25.11, "density_g_per_cm3": 4.37, "formation_energy_eV_per_atom": -0.719, "band_gap_eV": 0.0, "magnetic_order": "none"}, "structure": {"cell": {"a": 8.495, "c": 6.428}, "sites": [["Y", "4d", "1/3", "2/3", 0], ["Y", "6g", 0.2439, 0, 0.25], ["Si", "6g", 0.6058, 0, 0.25]], "relaxed_in": "revPBE", "starting_structure": "a calculated one from the Materials Project", "before_relaxation": {"space_group": "P6_3/mcm", "cell": {"a": 8.453, "c": 6.401}, "sites": [["Y", "4d", "1/3", "2/3", 0], ["Y", "6g", 0.2434, 0, 0.25], ["Si", "6g", 0.6061, 0, 0.25]]}}, "notes_on_the_results": {"notes": ["Relaxed Y₅Si₃: space group P6_3/mcm, 16 atoms in the primitive cell, 25.11 Å³ per atom, 4.37 g/cm³", "Neighbours: Y1 has 6 Si at 3.07 Å and 8 Y (2 at 3.21 and 6 at 3.65 Å). Y2 has 5 Si (2 at 2.93, 1 at 3.07 and 2 at 3.46 Å) and 6 Y (2 at 3.59 and 4 at 3.65 Å). Si has 9 Y (2 at 2.93, 5 at 3.07 and 2 at 3.46 Å). The shortest Si–Si distance is 3.68 Å.", "Formation energy: −0.719 eV per atom, from hcp Y (space group P6_3/mmc) and Si (space group Fd-3m).", "Magnetism: no moments. No lower state came from starting with parallel or opposed spins.", "Band gap (revPBE): none, so it is a metal. The density of states at the Fermi level, averaged over about 0.1 eV, is 0.59 per eV per atom."]}, "run_times": {"this_calculation": ["revPBE single point, 10 runs (16 atoms): from 8 s (150 k-points, light settings) to 27 s (150 k-points, spin-polarised, light settings) on 4 vCPUs (AMD EPYC), summing to 2.4 min.", "revPBE single point, 2 runs (spin-polarised, light settings): 14 s (16 atoms, 150 k-points) and 25 s (32 atoms, 108 k-points) on 16 vCPUs (AMD EPYC).", "revPBE relaxation (16 atoms, 150 k-points, 5 steps): 8 s on 16 vCPUs (AMD EPYC).", "revPBE single point with band energies (16 atoms, 150 k-points, bands at 68 k-points): 7 s on 16 vCPUs (AMD EPYC).", "Together these used 24 vCPU-minutes."]}}